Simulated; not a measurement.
{"formula": "Ag3BO3", "space_group": "R-3c", "property": "point defect", "of": {"defect": "Be on B's site"}, "method": {"name": "HSE06 supercell at one k-point, with the atoms held where r²SCAN left them after a search in PBEsol, and corrected for its size", "program": "VASP 6.6.1, with our DFT code for the band gap and the permittivities, and pydefect 0.10.1 for the correction", "known_error": "Only two deep acceptors' levels were checked, which were 0.06 and 0.13 eV deeper than measured; it binds localised holes less deeply than our study in r²SCAN, by up to 2 eV in the widest gaps."}, "notes": ["Charges from +1 to −1 were calculated, in a supercell of 56 atoms whose images lie 9.9 Å apart. There, at one mean-value k-point, away from Γ, VASP relaxed seven defect structures with PBEsol, and then, with r²SCAN, the best at each charge that the defect held. A relaxation stops, often at its first step in the second functional, once it is predicted to gain under 4 meV more in the first or 8 meV in the second, and that gain is counted. One that runs out of steps may have up to 50 meV left. The size correction (after Kumagai and Oba) uses a static permittivity of 9.0 to 14.2 by axis.", "Only the nearest neighbours are listed, so longer bonds may be left out.", "The remaining notes are on the crystal's structure and ground state.", "r²SCAN puts Cu's and Ag's filled d levels too high, so such a compound's gap is typically 0.8 to 1.5 eV too narrow, and can close."], "caution": "Some of these results are doubtful; see the notes after them.", "values": {"host_band_gap_eV": 2.21, "stable_charges": [0, -1], "further_charges_may_be_stable": true, "transition_levels": [{"charges": "0/-1", "above_valence_band_eV": null, "below_conduction_band_eV": null}]}, "structure": {"cell": {"a": 9.93, "c": 13.399}, "sites": [["Ag", "36f", 0.0025, 0.4945, 0.1232], ["B", "12c", 0, 0, 0.1252], ["O", "36f", 0.0093, 0.143, 0.1247]], "relaxed_in": "r²SCAN", "starting_structure": "a measured one from the Crystallography Open Database"}, "ground_state": {"method": "r²SCAN", "program": "our DFT code", "energy_above_hull_meV_per_atom": 0, "magnetic_order": "none"}, "notes_on_the_results": {"notes": ["VASP then ran HSE06 on two of the defect's structures and on the perfect cell, with the atoms held. Those are the states that were stable in r²SCAN or might become so, and the hybrid hasn't tested any other charge. The valence-band top is the perfect cell's highest level, moved by r²SCAN's step from its k-point to the true top, and the gap of 2.2 eV is HSE06's by our DFT code.", "As the Fermi level rises through the gap, the defect's charge goes from 0 to −1. (0/−1) isn't settled: at a charge of 0, the study in r²SCAN, with self-interaction taken out, traps its hole, and the hybrid binds it less than that study does, and by under 0.6 eV if at all, on a structure from that study. It isn't known whether the defect can turn positive.", "Counting from the valence-band top, the study from r²SCAN's energies, in the same gap, has (0/−1) at 0.86 eV. That study's energy at a charge of 0 isn't plain r²SCAN's, whose self-interaction tends to spread a carrier. The trapped hole's energy is taken from its orbital, as calculated in the same structure without that carrier.", "At a charge of −1, it has 3 O at 1.54 Å, where B had 3 O at 1.38 Å.", "With self-interaction taken out, the study in r²SCAN traps a hole 0.86 eV from the valence-band top, at a charge of 0. Methods can differ by half an eV or more on such a carrier, even on one structure.", "These further numbers aren't settled. A state at a charge of 0 isn't counted, since a carrier is bound less than in r²SCAN with its self-interaction taken out. If it is counted, then by HSE06's own states, at 0 and −1, (0/−1) lies 0.53 eV above the valence-band top.", "No starting structure put a second hole into the first one's distortion, so a state with two may lie lower than any here, which would deepen its level or add one."]}, "run_times": {"this_property": ["Our DFT code, r²SCAN single point (28 atoms, 32 k-points): 12 s on 4 vCPUs (AMD EPYC).", "Our DFT code, HSE06 single point with band energies (28 atoms, 50 k-points, bands at 2 k-points): 3.4 min on 16 vCPUs (AMD EPYC).", "Our DFT code, r²SCAN single point with band energies (28 atoms, 54 k-points, bands at 4 k-points): 17 s on 4 vCPUs (AMD EPYC).", "Our DFT code, r²SCAN DFPT Γ-point phonons, permittivity and Born charges with their ground state (28 atoms, 80 k-points, further k-points of its own for the field's response): 3.0 min on 16 vCPUs (AMD EPYC).", "pydefect, finite-size charge corrections, 12 runs: 2 to 3 s each on 4 vCPUs (AMD EPYC), summing to 33 s.", "Its runs, timed or not, include those on the perfect crystal, and the semilocal search for the defect's structures."]}}